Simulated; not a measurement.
{"formula": "CuH4P2O6", "space_group": "P2_1/c", "property": "orbital make-up of the electronic states", "method": {"name": "r²SCAN, with Löwdin's projections of the states", "program": "our DFT code", "known_error": "In our tests on 61 crystals, our DFT code and VASP agreed within 0.05 eV on a centre and 1 point on a share nine times in ten, but another choice of orbitals often changes a share by 10 to 60% of itself, and typically moves a centre by 0.1 eV, or by 0.3 for an early metal's d and 0.7 for a metal's p."}, "notes": ["Our DFT code projects the states on free atoms' orbitals, made orthogonal by Löwdin's method, and our own script averages over energy, so counts and shares are approximate.", "A shell's centre is the mean energy of the middle 80% of its filled states, over all its element's atoms, and its marks are the means around their 10% and 90% points. Its count includes its share of the bonds, so a formally empty shell has one too.", "Energies are from the valence-band top, and states are counted down to −12 eV. A shell may have gaps between its marks, so its centre is a mean and needn't be a level. Weight in a distant band can pull a mark far out, and the centre too.", "The shares of the highest filled and the lowest empty state are means over any states that are degenerate with them. Those within 0.3 eV can differ, since a flatter band nearby can outweigh that state.", "The rest of the states lies in shells that aren't named, such as most elements' outer s, or in no orbital, as between the atoms. Most metals' empty p shells aren't projected on, so their neighbours' counts and shares take in part of that weight.", "The remaining notes are on the crystal's structure and ground state.", "r²SCAN binds monovalent Cu in oxides too weakly against divalent Cu and the metal, by about 0.1 eV for each Cu atom in our test against measurement. So it makes Cu₂O unstable against CuO and Cu, though the real one is stable.", "r²SCAN can choose the wrong magnetic order, or give one to a crystal that really has none."], "caution": "Some of these results are doubtful; see the notes after them.", "structure": {"cell": {"a": 7.506, "b": 9.961, "c": 7.426, "beta": 99.48}, "sites": [["Cu", "4e", 0.1932, 0.0823, 0.0701], ["H", "4e", 0.0115, 0.6212, 0.9195], ["H", "4e", 0.255, 0.6482, 0.3426], ["H", "4e", 0.3748, 0.0861, 0.4662], ["H", "4e", 0.4743, 0.6806, 0.633], ["P", "4e", 0.0362, 0.7034, 0.7734], ["P", "4e", 0.453, 0.0683, 0.7712], ["O", "4e", 0.027, 0.6161, 0.6031], ["O", "4e", 0.1011, 0.1843, 0.2537], ["O", "4e", 0.236, 0.7464, 0.3228], ["O", "4e", 0.3142, 0.0074, 0.877], ["O", "4e", 0.356, 0.1253, 0.585], ["O", "4e", 0.4007, 0.0316, 0.26]], "relaxed_in": "r²SCAN", "starting_structure": "a measured one from the Crystallography Open Database"}, "values": {"filled_shells": {"Cu 3d": {"electrons_per_atom": 9.2, "centre_eV": -1.75, "lower_mark_eV": -4.4, "upper_mark_eV": -0.4}, "H 1s": {"electrons_per_atom": 0.7, "centre_eV": -5.65, "lower_mark_eV": -10.1, "upper_mark_eV": -1.7}, "P 3p": {"electrons_per_atom": 1.5, "centre_eV": -6.17, "lower_mark_eV": -8.4, "upper_mark_eV": -3.4}, "O 2p": {"electrons_per_atom": 5.0, "centre_eV": -3.78, "lower_mark_eV": -7.9, "upper_mark_eV": -1.3}}, "shares_within_0.3_eV_of_the_valence_band_top_percent": {"Cu 3d": 55, "O 2p": 39, "P 3p": 1, "the rest": 4}, "shares_within_0.3_eV_of_the_conduction_band_bottom_percent": {"Cu 3d": 68, "O 2p": 24, "P 3p": 2, "the rest": 6}, "shares_of_the_highest_filled_state_percent": {"Cu 3d": 65, "O 2p": 30, "P 3p": 1, "the rest": 5}, "shares_of_the_lowest_empty_state_percent": {"Cu 3d": 70, "O 2p": 22, "P 3p": 2, "the rest": 6}}, "ground_state": {"method": "r²SCAN", "program": "our DFT code", "energy_above_hull_meV_per_atom": 98, "magnetic_order": "antiferromagnetic"}, "notes_on_the_results": {"notes": ["What a shell has below the lowest energy that is counted, as in the 2s bands of N, O and F, is left out, so its count can be short. That limit may run through a band here, so the marks and centres of H 1s may depend on it.", "The remaining notes are on the crystal's structure and ground state.", "Without a U, the gap in r²SCAN of a compound with moments on an open d shell can be several times too narrow."]}, "run_times": {"this_property": ["Our DFT code, r²SCAN single point with density of states (104 atoms, 36 k-points, 192-point k-mesh for the density of states, spin-polarised): 13 min on 16 vCPUs (AMD EPYC)."]}}